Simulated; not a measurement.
{"formula": "SiC", "space_group": "P3m1", "property": "Raman spectrum", "method": {"name": "harmonic modes at Γ, from force constants, Born charges and Raman tensors by perturbation theory in r²SCAN, with Placzek's formula for a powder's areas at 532 nm and 300 K, off resonance", "program": "Our DFT code, with our own scripts for the modes, their symmetries and their areas", "known_error": "In our tests on 40 insulators, half of 110 measured Raman lines were met within 1.4%, and nine in ten within 7%; the line of largest area was the one that is measured strongest in 8 of 10 crystals (whose spectra we took from memory), and no efficiency was set against a measured one."}, "notes": ["Strongest means of largest area. Widths aren't calculated, and a narrow line may stand taller.", "Only a few kinds of bond are examined in naming a mode's motion, so it may also stretch others.", "Stability away from Γ wasn't calculated.", "The remaining notes are on the crystal's structure and ground state.", "The gap in r²SCAN is typically 20 to 30% too narrow, by our tests."], "caution": "The crystal's structure or ground state is in some doubt; see the notes after the results.", "values": {"lines_allowed_by_symmetry": 38, "strongest_line_cm-1": 788, "strongest_line_percent_of_area": 34, "strongest_line_efficiency_1e-9_per_cm_per_sr": 52, "total_efficiency_1e-9_per_cm_per_sr": 150, "lines": [{"frequency_cm-1": 94, "symmetry": "E", "area_percent_of_strongest": "<1", "kinetic_energy_and_motion": "Si 71%, C 29%"}, {"frequency_cm-1": 94, "symmetry": "E", "area_percent_of_strongest": 1, "kinetic_energy_and_motion": "Si 71%, C 29%"}, {"frequency_cm-1": 171, "symmetry": "E", "area_percent_of_strongest": "<1", "kinetic_energy_and_motion": "Si 72%, C 28%"}, {"frequency_cm-1": 175, "symmetry": "E", "area_percent_of_strongest": 9, "kinetic_energy_and_motion": "Si 72%, C 28%"}, {"frequency_cm-1": 175, "symmetry": "A1", "area_percent_of_strongest": "<1", "kinetic_energy_and_motion": "Si 71%, C 29%"}, {"frequency_cm-1": 175, "symmetry": "A1", "area_percent_of_strongest": "<1", "kinetic_energy_and_motion": "Si 71%, C 29%"}, {"frequency_cm-1": 226, "symmetry": "E", "area_percent_of_strongest": "<1", "kinetic_energy_and_motion": "Si 73%, C 27%"}, {"frequency_cm-1": 231, "symmetry": "E", "area_percent_of_strongest": 1, "kinetic_energy_and_motion": "Si 73%, C 27%"}, {"frequency_cm-1": 261, "symmetry": "E", "area_percent_of_strongest": 2, "kinetic_energy_and_motion": "Si 74%, C 26%"}, {"frequency_cm-1": 261, "symmetry": "E", "area_percent_of_strongest": 3, "kinetic_energy_and_motion": "Si 74%, C 26%"}, {"frequency_cm-1": 271, "symmetry": "E", "area_percent_of_strongest": 2, "kinetic_energy_and_motion": "Si 75%, C 25%"}, {"frequency_cm-1": 335, "symmetry": "A1", "area_percent_of_strongest": "<1", "kinetic_energy_and_motion": "Si 74%, C 26%"}, {"frequency_cm-1": 338, "symmetry": "A1", "area_percent_of_strongest": "<1", "kinetic_energy_and_motion": "Si 73%, C 27%"}, {"frequency_cm-1": 471, "symmetry": "A1", "area_percent_of_strongest": "<1", "kinetic_energy_and_motion": "Si 79%, C 21%"}, {"frequency_cm-1": 476, "symmetry": "A1", "area_percent_of_strongest": "<1", "kinetic_energy_and_motion": "Si 79%, C 21%"}, {"frequency_cm-1": 574, "symmetry": "A1", "area_percent_of_strongest": 2, "kinetic_energy_and_motion": "Si 90%"}, {"frequency_cm-1": 575, "symmetry": "A1", "area_percent_of_strongest": "<1", "kinetic_energy_and_motion": "Si 90%"}, {"frequency_cm-1": 615, "symmetry": "A1", "area_percent_of_strongest": "<1", "kinetic_energy_and_motion": "Si 100%"}, {"frequency_cm-1": 769, "symmetry": "E", "area_percent_of_strongest": 4, "kinetic_energy_and_motion": "C 75%, Si 25%; stretches Si–C"}, {"frequency_cm-1": 771, "symmetry": "E", "area_percent_of_strongest": 13, "kinetic_energy_and_motion": "C 74%, Si 26%; stretches Si–C"}, {"frequency_cm-1": 771, "symmetry": "E", "area_percent_of_strongest": "<1", "kinetic_energy_and_motion": "C 74%, Si 26%; stretches Si–C"}, {"frequency_cm-1": 776, "symmetry": "E", "area_percent_of_strongest": 26, "kinetic_energy_and_motion": "C 73%, Si 27%; stretches Si–C"}, {"frequency_cm-1": 782, "symmetry": "E", "area_percent_of_strongest": "<1", "kinetic_energy_and_motion": "C 74%, Si 26%; stretches Si–C"}, {"frequency_cm-1": 788, "symmetry": "E", "area_percent_of_strongest": 59, "kinetic_energy_and_motion": "C 72%, Si 28%; stretches Si–C"}, {"frequency_cm-1": 788, "symmetry": "A1", "area_percent_of_strongest": 100, "kinetic_energy_and_motion": "C 70%, Si 30%; stretches Si–C"}, {"frequency_cm-1": 790, "symmetry": "E", "area_percent_of_strongest": 2, "kinetic_energy_and_motion": "C 72%, Si 28%; stretches Si–C"}, {"frequency_cm-1": 797, "symmetry": "E", "area_percent_of_strongest": 3, "kinetic_energy_and_motion": "C 71%, Si 29%; stretches Si–C"}, {"frequency_cm-1": 797, "symmetry": "E", "area_percent_of_strongest": 8, "kinetic_energy_and_motion": "C 71%, Si 29%; stretches Si–C"}, {"frequency_cm-1": 800, "symmetry": "E", "area_percent_of_strongest": 55, "kinetic_energy_and_motion": "C 70%, Si 30%; stretches Si–C"}, {"frequency_cm-1": 845, "symmetry": "A1", "area_percent_of_strongest": "<1", "kinetic_energy_and_motion": "C 100%; stretches Si–C"}, {"frequency_cm-1": 866, "symmetry": "A1", "area_percent_of_strongest": "<1", "kinetic_energy_and_motion": "C 90%; stretches Si–C"}, {"frequency_cm-1": 867, "symmetry": "A1", "area_percent_of_strongest": "<1", "kinetic_energy_and_motion": "C 90%; stretches Si–C"}, {"frequency_cm-1": 905, "symmetry": "A1", "area_percent_of_strongest": "<1", "kinetic_energy_and_motion": "C 79%, Si 21%; stretches Si–C"}, {"frequency_cm-1": 909, "symmetry": "A1", "area_percent_of_strongest": "<1", "kinetic_energy_and_motion": "C 79%, Si 21%; stretches Si–C"}, {"frequency_cm-1": 940, "symmetry": "A1", "area_percent_of_strongest": "<1", "kinetic_energy_and_motion": "C 73%, Si 27%; stretches Si–C"}, {"frequency_cm-1": 945, "symmetry": "A1", "area_percent_of_strongest": "<1", "kinetic_energy_and_motion": "C 74%, Si 26%; stretches Si–C"}, {"frequency_cm-1": 964, "symmetry": "A1", "area_percent_of_strongest": "<1", "kinetic_energy_and_motion": "C 71%, Si 29%; stretches Si–C"}, {"frequency_cm-1": 965, "symmetry": "A1", "area_percent_of_strongest": "<1", "kinetic_energy_and_motion": "C 71%, Si 29%; stretches Si–C"}], "optical_modes_by_where_symmetry_allows_them": {"Raman and infrared": "19A1 + 19E"}, "mean_electronic_permittivity": 6.61}, "measured": ["Measured on SiC (phase not stated): electronic permittivity 6.7 (table mostly at 300 K).", "Measured on SiC (α): electronic permittivity 6.7 (from n squared)."], "structure": {"cell": {"a": 3.078, "c": 25.182}, "sites": [["Si", "1a", 0, 0, 0], ["Si", "1a", 0, 0, 0.2001], ["Si", "1a", 0, 0, 0.4001], ["Si", "1a", 0, 0, 0.6002], ["Si", "1b", "1/3", "2/3", 0.1001], ["Si", "1b", "1/3", "2/3", 0.5002], ["Si", "1b", "1/3", "2/3", 0.8001], ["Si", "1c", "2/3", "1/3", 0.3001], ["Si", "1c", "2/3", "1/3", 0.7], ["Si", "1c", "2/3", "1/3", 0.9001], ["C", "1a", 0, 0, 0.075], ["C", "1a", 0, 0, 0.275], ["C", "1a", 0, 0, 0.4751], ["C", "1a", 0, 0, 0.6752], ["C", "1b", "1/3", "2/3", 0.1753], ["C", "1b", "1/3", "2/3", 0.5754], ["C", "1b", "1/3", "2/3", 0.8753], ["C", "1c", "2/3", "1/3", 0.3753], ["C", "1c", "2/3", "1/3", 0.775], ["C", "1c", "2/3", "1/3", 0.9751]], "relaxed_in": "r²SCAN", "starting_structure": "a measured one from the Crystallography Open Database"}, "ground_state": {"method": "r²SCAN", "program": "our DFT code", "energy_above_hull_meV_per_atom": 0, "magnetic_order": "none"}, "notes_on_the_results": {"notes": ["A spectrum might not resolve the strongest and the lines at 788.3 and 790.1 cm⁻¹. As one line, they would have an efficiency of 83.7 × 10⁻⁹ per cm and steradian, but only vibrations that symmetry makes equal count as one line here.", "In the vibration at 788 cm⁻¹, with the largest move of an atom taken as 0.1 Å, the first-order changes of length include −0.05 to +0.14 Å for Si–C (1.88 to 1.89 Å long).", "Polar modes are given at their transverse frequencies, with only the Raman area that is scattered within about 15 cm⁻¹ of those. Their longitudinal and oblique waves scatter at other frequencies, up to 978 cm⁻¹, and are left out of the lines, the total and the shares.", "The remaining notes are on the crystal's structure and ground state.", "Another structure of this formula is level with the crystal within the error of its estimate. The estimate rests on a stored DFT result in VASP's r²SCAN, shifted by a fit to the scale of our DFT code's r²SCAN. Only the shift depends on a structure that a learned potential relaxed."]}, "run_times": {"this_property": ["Our DFT code, r²SCAN DFPT Γ-point phonons, permittivity and Born charges with their ground state (20 atoms, 64 k-points, further k-points of its own for the field's response): 5 s on one H100 GPU.", "Our DFT code, r²SCAN DFPT Raman tensors and χ⁽²⁾ with their ground state (20 atoms, 25 k-points, 242-point k-mesh for the density and further k-points of its own for the field's response): 91 s on 16 vCPUs (AMD EPYC).", "Together these used 24 vCPU-minutes and 5 s of an H100."]}}